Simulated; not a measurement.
{"formula": "InPS4", "space_group": "I-4", "property": "orbital make-up of the electronic states", "method": {"name": "r²SCAN, with Löwdin's projections of the states", "program": "our DFT code", "known_error": "In our tests on 61 crystals, our DFT code and VASP agreed within 0.05 eV on a centre and 1 point on a share nine times in ten, but another choice of orbitals often changes a share by 10 to 60% of itself, and typically moves a centre by 0.1 eV, or by 0.3 for an early metal's d and 0.7 for a metal's p."}, "notes": ["Our DFT code projects the states on free atoms' orbitals, made orthogonal by Löwdin's method, and our own script averages over energy, so counts and shares are approximate.", "A shell's centre is the mean energy of the middle 80% of its filled states, over all its element's atoms, and its marks are the means around their 10% and 90% points. Its count includes its share of the bonds, so a formally empty shell has one too.", "Energies are from the valence-band top, and states are counted down to −17 eV. A shell may have gaps between its marks, so its centre is a mean and needn't be a level. Weight in a distant band can pull a mark far out, and the centre too.", "The shares of the highest filled and the lowest empty state are means over any states that are degenerate with them. Those within 0.3 eV can differ, since a flatter band nearby can outweigh that state.", "The rest of the states lies in shells that aren't named, such as most elements' outer s, or in no orbital, as between the atoms.", "These states are calculated without spin–orbit coupling, which would split In 5p.", "The remaining notes are on the crystal's structure and ground state.", "The gap in r²SCAN is typically 20 to 30% too narrow, by our tests."], "caution": "The crystal's structure or ground state is in some doubt; see the notes after the results.", "values": {"filled_shells": {"In 5s": {"electrons_per_atom": 1.0, "centre_eV": -6.05, "lower_mark_eV": -12.2, "upper_mark_eV": -2.8}, "In 5p": {"electrons_per_atom": 1.5, "centre_eV": null, "lower_mark_eV": null, "upper_mark_eV": -1.3}, "P 3p": {"electrons_per_atom": 2.8, "centre_eV": null, "lower_mark_eV": null, "upper_mark_eV": -3.9}, "S 3p": {"electrons_per_atom": 4.5, "centre_eV": -2.26, "lower_mark_eV": -5.9, "upper_mark_eV": -0.4}}, "shares_within_0.3_eV_of_the_valence_band_top_percent": {"S 3p": 96, "In 5p": 1, "the rest": 2}, "shares_within_0.3_eV_of_the_conduction_band_bottom_percent": {"S 3p": 40, "In 5s": 30, "P 3p": 6, "In 5p": 5, "the rest": 18}, "shares_of_the_highest_filled_state_percent": {"S 3p": 97, "P 3p": 1, "In 5p": 1, "the rest": 2}, "shares_of_the_lowest_empty_state_percent": {"In 5s": 46, "S 3p": 39, "the rest": 15}}, "structure": {"cell": {"a": 5.752, "c": 9.052}, "sites": [["In", "2a", 0, 0, 0], ["P", "2c", 0, 0.5, 0.25], ["S", "8g", 0.1952, 0.2685, 0.3693]], "relaxed_in": "r²SCAN", "starting_structure": "a measured one from the Crystallography Open Database"}, "ground_state": {"method": "r²SCAN", "program": "our DFT code", "energy_above_hull_meV_per_atom": 0, "magnetic_order": "none"}, "notes_on_the_results": {"notes": ["Part of In 5p lies far down, among the s bands, which pull its lower mark down to −13.9 eV, and can pull its centre too, which comes out at −5.42 eV, so neither is given as a value.", "Part of P 3p lies far down, among the s bands, which pull its lower mark down to −12.8 eV, and can pull its centre too, which comes out at −7.46 eV, so neither is given as a value.", "The remaining notes are on the crystal's structure and ground state.", "Learned potentials relaxed some other structures of this formula and put them higher, and DFT didn't calculate them, so one may still be lower."]}, "run_times": {"this_property": ["Our DFT code, r²SCAN single point with density of states (6 atoms, 6×6×6 k-mesh, 12×12×12 k-mesh for the density of states): 16 s on 16 vCPUs (Intel Xeon)."]}}